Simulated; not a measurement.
{"formula": "Pb5SnSe6", "space_group": "C2/m", "property": "orbital make-up of the electronic states", "method": {"name": "r²SCAN+rVV10, with Löwdin's projections of the states", "program": "our DFT code", "known_error": "In our tests on 61 crystals, our DFT code and VASP agreed within 0.05 eV on a centre and 1 point on a share nine times in ten, but another choice of orbitals often changes a share by 10 to 60% of itself, and typically moves a centre by 0.1 eV, or by 0.3 for an early metal's d and 0.7 for a metal's p."}, "notes": ["Our DFT code projects the states on free atoms' orbitals, made orthogonal by Löwdin's method, and our own script averages over energy, so counts and shares are approximate.", "A shell's centre is the mean energy of the middle 80% of its filled states, over all its element's atoms, and its marks are the means around their 10% and 90% points. Its count includes its share of the bonds, so a formally empty shell has one too.", "Energies are from the valence-band top, and states are counted down to −17 eV. A shell may have gaps between its marks, so its centre is a mean and needn't be a level. Weight in a distant band can pull a mark far out, and the centre too.", "The shares of the highest filled and the lowest empty state are means over any states that are degenerate with them. Those within 0.3 eV can differ, since a flatter band nearby can outweigh that state.", "The rest of the states lies in shells that aren't named, such as most elements' outer s, or in no orbital, as between the atoms.", "These states are calculated without spin–orbit coupling, which would split Pb 6p, Se 4p and Sn 5p, and could mix or swap the make-up of the band edges.", "The remaining notes are on the crystal's structure and ground state.", "The ground state's two gaps alone don't show whether spin–orbit coupling has inverted the bands.", "Without spin–orbit coupling, the gap in r²SCAN+rVV10 of a compound of Pb, Bi or Po can be far wider than the real one, as it is in PbTe and Bi₂Te₃.", "With spin–orbit coupling a gap in r²SCAN+rVV10 is usually too narrow, unless the bands are inverted, so it needn't be nearer the real one than the gap without."], "structure": {"cell": {"a": 7.492, "b": 12.977, "c": 7.49, "beta": 109.47}, "sites": [["Pb", "2a", 0, 0, 0], ["Pb", "4g", 0, 0.3321, 0], ["Pb", "4h", 0, 0.1663, 0.5], ["Sn", "2d", 0, 0.5, 0.5], ["Se", "4i", 0.2545, 0, 0.7486], ["Se", "8j", 0.2464, 0.3357, 0.7467]], "relaxed_in": "r²SCAN+rVV10", "starting_structure": "a calculated one from the Alexandria database"}, "values": {"filled_shells": {"Pb 6s": {"electrons_per_atom": 1.9, "centre_eV": -7.86, "lower_mark_eV": -9.9, "upper_mark_eV": -2.0}, "Pb 6p": {"electrons_per_atom": 1.6, "centre_eV": null, "lower_mark_eV": null, "upper_mark_eV": -1.7}, "Sn 5s": {"electrons_per_atom": 1.9, "centre_eV": -5.94, "lower_mark_eV": -8.9, "upper_mark_eV": -0.7}, "Sn 5p": {"electrons_per_atom": 1.7, "centre_eV": null, "lower_mark_eV": null, "upper_mark_eV": -1.9}, "Se 4p": {"electrons_per_atom": 4.6, "centre_eV": -2.83, "lower_mark_eV": -6.0, "upper_mark_eV": -1.2}}, "shares_within_0.3_eV_of_the_valence_band_top_percent": {"Se 4p": 59, "Pb 6s": 15, "Sn 5s": 13, "Pb 6p": 9, "Sn 5p": 2, "the rest": 3}, "shares_within_0.3_eV_of_the_conduction_band_bottom_percent": {"Pb 6p": 58, "Sn 5p": 12, "Se 4p": 7, "Pb 6s": 1, "Sn 5s": 1, "the rest": 21}, "shares_of_the_highest_filled_state_percent": {"Se 4p": 66, "Pb 6s": 16, "Sn 5s": 15, "Pb 6p": 1, "the rest": 2}, "shares_of_the_lowest_empty_state_percent": {"Pb 6p": 63, "Sn 5p": 13, "the rest": 24}}, "ground_state": {"method": "r²SCAN+rVV10", "program": "our DFT code", "energy_above_hull_meV_per_atom": 10, "magnetic_order": "none"}, "notes_on_the_results": {"notes": ["Part of Pb 6p lies far down, among the s bands, which pull its lower mark down to −12.9 eV, and can pull its centre too, which comes out at −4.32 eV, so neither is given as a value.", "Part of Sn 5p lies far down, among the s bands, which pull its lower mark down to −12.5 eV, and can pull its centre too, which comes out at −4.32 eV, so neither is given as a value."]}, "run_times": {"this_property": ["Our DFT code, r²SCAN+rVV10 single point with density of states (12 atoms, 100 k-points, 648-point k-mesh for the density of states): 59 s on 16 vCPUs (Intel Xeon)."]}}